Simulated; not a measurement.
{"series": "Core levels after adsorption of the methylaluminium chlorides on Mo(110), with half a layer of O in threefold hollows (2×1)", "what_changes": "the number of Cl", "about": "These values are gathered from the members' own records, and the series may have further members that aren't given here. A pair of members is compared in the methods that have both. The methods disagree on it if two put it in opposite orders, each by more than any stated margin, and it's otherwise too close to tell if one is within that margin. Signs are counted likewise. A percentage is null where the mean size is within the margin. Agreement between methods doesn't show that they're right.", "quantities": [{"quantity": "Al 2p3/2 binding energy from the Fermi level, in eV", "methods_and_checks": ["Plane-wave PAW DFT in VASP 6.6.1, as the difference of total energies with and without a core hole, corrected on a surface for the hole's periodic images. Each functional takes the same structure, which r²SCAN+rVV10 in our DFT code relaxed, mostly from a learned potential's proposal. Each element's binding energies are tied to one measured line, so the functionals' agreement on their size shows little, and it's their changes between members that test them. The runs have a frozen core, and on our test molecules r²SCAN's 2p shifts of Al, Si, P and S were on average 6 to 7% larger than all-electron PySCF's, by up to 0.6 eV, and some metals' were off by as large a share or more. A small shift whose initial- and final-state parts nearly cancel can be off by a larger one. A member with unlike atoms of an element gives the sort that its note names. Unless the quantity names an element, that atom can be of another element from one member to the next, as the one that binds comes first. Outside metals each face has its own zero, its vacuum level, so a change of binding energy between faces includes that of their potentials, and spectra wouldn't show it as it stands. Members can differ in their site and coverage, and their own records have the known errors."], "members": [{"member": "AlMe3", "note": "2p3/2 of Al in AlMe3, bonded to 3 C, and to O of the surface; its sort is unchecked against measurements", "r²SCAN": 72.84, "RPBE": 72.88, "PBEsol": 72.74}, {"member": "AlMe2Cl", "note": "2p3/2 of Al in AlMe2Cl, bonded to 2 C and Cl, and to O of the surface; its sort is unchecked against measurements", "r²SCAN": 73.42, "RPBE": 73.45, "PBEsol": 73.31}, {"member": "AlCl3", "note": "2p3/2 of Al in AlCl3, bonded to 3 Cl, and to O of the surface; its sort is unchecked against measurements", "r²SCAN": 75.11, "RPBE": 74.98, "PBEsol": 74.82}], "agreement": {"margin": 0.1, "all methods": {"on_each_member's_sign": {"agree": 3, "disagree": 0}, "on_each_pair's_order": {"agree": 3, "disagree": 0}}, "RPBE against r²SCAN": {"on_each_member's_sign": {"agree": 3, "disagree": 0}, "on_each_pair's_order": {"agree": 3, "disagree": 0}, "mean_difference": -0.02, "mean_absolute_difference_as_percent_of_the_mean_size": 0.1, "mean_absolute_difference_in_changes_between_members_as_percent_of_their_mean_size": 7.5}, "PBEsol against r²SCAN": {"on_each_member's_sign": {"agree": 3, "disagree": 0}, "on_each_pair's_order": {"agree": 3, "disagree": 0}, "mean_difference": -0.167, "mean_absolute_difference_as_percent_of_the_mean_size": 0.2, "mean_absolute_difference_in_changes_between_members_as_percent_of_their_mean_size": 8.4}}}, {"quantity": "shift of the named atom's line from the free molecule's, in eV", "methods_and_checks": ["Plane-wave PAW DFT in VASP 6.6.1, as the difference of total energies with and without a core hole, corrected on a surface for the hole's periodic images. Each functional takes the same structure, which r²SCAN+rVV10 in our DFT code relaxed, mostly from a learned potential's proposal. Each element's binding energies are tied to one measured line, so the functionals' agreement on their size shows little, and it's their changes between members that test them. The runs have a frozen core, and on our test molecules r²SCAN's 2p shifts of Al, Si, P and S were on average 6 to 7% larger than all-electron PySCF's, by up to 0.6 eV, and some metals' were off by as large a share or more. A small shift whose initial- and final-state parts nearly cancel can be off by a larger one. A member with unlike atoms of an element gives the sort that its note names. Unless the quantity names an element, that atom can be of another element from one member to the next, as the one that binds comes first. Outside metals each face has its own zero, its vacuum level, so a change of binding energy between faces includes that of their potentials, and spectra wouldn't show it as it stands. Members can differ in their site and coverage, and their own records have the known errors."], "members": [{"member": "AlMe3", "note": "2p3/2 of Al in AlMe3, bonded to 3 C, and to O of the surface; counted from free AlMe3's Al bonded to 3 C; its sort is unchecked against measurements", "r²SCAN": -1.4, "RPBE": -1.5, "PBEsol": -1.42}, {"member": "AlMe2Cl", "note": "2p3/2 of Al in AlMe2Cl, bonded to 2 C and Cl, and to O of the surface; counted from free AlMe2Cl's Al bonded to 2 C and Cl; its sort is unchecked against measurements", "r²SCAN": -1.94, "RPBE": -1.98, "PBEsol": -1.9}, {"member": "AlCl3", "note": "2p3/2 of Al in AlCl3, bonded to 3 Cl, and to O of the surface; counted from free AlCl3's Al bonded to 3 Cl; its sort is unchecked against measurements", "r²SCAN": -2.44, "RPBE": -2.51, "PBEsol": -2.43}], "agreement": {"margin": 0.1, "all methods": {"on_each_member's_sign": {"agree": 3, "disagree": 0}, "on_each_pair's_order": {"agree": 3, "disagree": 0}}, "RPBE against r²SCAN": {"on_each_member's_sign": {"agree": 3, "disagree": 0}, "on_each_pair's_order": {"agree": 3, "disagree": 0}, "mean_difference": -0.07, "mean_absolute_difference_as_percent_of_the_mean_size": 3.6, "mean_absolute_difference_in_changes_between_members_as_percent_of_their_mean_size": 5.8}, "PBEsol against r²SCAN": {"on_each_member's_sign": {"agree": 3, "disagree": 0}, "on_each_pair's_order": {"agree": 3, "disagree": 0}, "mean_difference": 0.01, "mean_absolute_difference_as_percent_of_the_mean_size": 1.2, "mean_absolute_difference_in_changes_between_members_as_percent_of_their_mean_size": 5.8}}}, {"quantity": "C 1s binding energy from the Fermi level, in eV", "methods_and_checks": ["Plane-wave PAW DFT in VASP 6.6.1, as the difference of total energies with and without a core hole, corrected on a surface for the hole's periodic images. Each functional takes the same structure, which r²SCAN+rVV10 in our DFT code relaxed, mostly from a learned potential's proposal. Each element's binding energies are tied to one measured line, so the functionals' agreement on their size shows little, and it's their changes between members that test them. The runs have a frozen core, and on our test molecules r²SCAN's 2p shifts of Al, Si, P and S were on average 6 to 7% larger than all-electron PySCF's, by up to 0.6 eV, and some metals' were off by as large a share or more. A small shift whose initial- and final-state parts nearly cancel can be off by a larger one. A member with unlike atoms of an element gives the sort that its note names. Unless the quantity names an element, that atom can be of another element from one member to the next, as the one that binds comes first. Outside metals each face has its own zero, its vacuum level, so a change of binding energy between faces includes that of their potentials, and spectra wouldn't show it as it stands. Members can differ in their site and coverage, and their own records have the known errors."], "members": [{"member": "AlMe3", "note": "1s of C in AlMe3, bonded to 3 H and Al, and to Mo of the surface; its sort is unchecked against measurements", "r²SCAN": 283.35, "RPBE": 283.41, "PBEsol": 283.44}, {"member": "AlMe2Cl", "note": "1s of C in AlMe2Cl, bonded to 3 H and Al; its sort is unchecked against measurements", "r²SCAN": 283.29, "RPBE": 283.44, "PBEsol": 283.38}], "agreement": {"margin": 0.1, "all methods": {"on_each_member's_sign": {"agree": 2, "disagree": 0}, "on_each_pair's_order": {"agree": 0, "disagree": 0, "too_close_to_tell": 1}}, "RPBE against r²SCAN": {"on_each_member's_sign": {"agree": 2, "disagree": 0}, "on_each_pair's_order": {"agree": 0, "disagree": 0, "too_close_to_tell": 1}, "mean_difference": 0.105, "mean_absolute_difference_as_percent_of_the_mean_size": 0.0, "mean_absolute_difference_in_changes_between_members_as_percent_of_their_mean_size": null}, "PBEsol against r²SCAN": {"on_each_member's_sign": {"agree": 2, "disagree": 0}, "on_each_pair's_order": {"agree": 0, "disagree": 0, "too_close_to_tell": 1}, "mean_difference": 0.09, "mean_absolute_difference_as_percent_of_the_mean_size": 0.0, "mean_absolute_difference_in_changes_between_members_as_percent_of_their_mean_size": null}}}, {"quantity": "shift from the substrate's own line, of a surface atom that the species has changed, in eV", "methods_and_checks": ["Plane-wave PAW DFT in VASP 6.6.1, as the difference of total energies with and without a core hole, corrected on a surface for the hole's periodic images. Each functional takes the same structure, which r²SCAN+rVV10 in our DFT code relaxed, mostly from a learned potential's proposal. Each element's binding energies are tied to one measured line, so the functionals' agreement on their size shows little, and it's their changes between members that test them. The runs have a frozen core, and on our test molecules r²SCAN's 2p shifts of Al, Si, P and S were on average 6 to 7% larger than all-electron PySCF's, by up to 0.6 eV, and some metals' were off by as large a share or more. A small shift whose initial- and final-state parts nearly cancel can be off by a larger one. A member with unlike atoms of an element gives the sort that its note names. Unless the quantity names an element, that atom can be of another element from one member to the next, as the one that binds comes first. Outside metals each face has its own zero, its vacuum level, so a change of binding energy between faces includes that of their potentials, and spectra wouldn't show it as it stands. Members can differ in their site and coverage, and their own records have the known errors."], "members": [{"member": "AlMe3", "note": "3d5/2 of surface Mo bonded to O and 10 Mo, and to C of the species; its sort is unchecked against measurements", "r²SCAN": 0.28, "RPBE": 0.22, "PBEsol": 0.23}, {"member": "AlMe2Cl", "note": "3d5/2 of surface Mo bonded to O and 10 Mo, and to Cl of the species; its sort is unchecked against measurements", "r²SCAN": 0.29, "RPBE": 0.24, "PBEsol": 0.24}, {"member": "AlCl3", "note": "3d5/2 of surface Mo bonded to O and 10 Mo, and to Cl of the species; its sort is unchecked against measurements", "r²SCAN": 0.02, "RPBE": 0.0, "PBEsol": 0.01}], "agreement": {"margin": 0.1, "all methods": {"on_each_member's_sign": {"agree": 2, "disagree": 0, "too_close_to_tell": 1}, "on_each_pair's_order": {"agree": 2, "disagree": 0, "too_close_to_tell": 1}}, "RPBE against r²SCAN": {"on_each_member's_sign": {"agree": 2, "disagree": 0, "too_close_to_tell": 1}, "on_each_pair's_order": {"agree": 2, "disagree": 0, "too_close_to_tell": 1}, "mean_difference": -0.0433, "mean_absolute_difference_as_percent_of_the_mean_size": 22.0, "mean_absolute_difference_in_changes_between_members_as_percent_of_their_mean_size": 14.8}, "PBEsol against r²SCAN": {"on_each_member's_sign": {"agree": 2, "disagree": 0, "too_close_to_tell": 1}, "on_each_pair's_order": {"agree": 2, "disagree": 0, "too_close_to_tell": 1}, "mean_difference": -0.0367, "mean_absolute_difference_as_percent_of_the_mean_size": 18.6, "mean_absolute_difference_in_changes_between_members_as_percent_of_their_mean_size": 14.8}}}, {"quantity": "Cl 2p3/2 binding energy from the Fermi level, in eV", "methods_and_checks": ["Plane-wave PAW DFT in VASP 6.6.1, as the difference of total energies with and without a core hole, corrected on a surface for the hole's periodic images. Each functional takes the same structure, which r²SCAN+rVV10 in our DFT code relaxed, mostly from a learned potential's proposal. Each element's binding energies are tied to one measured line, so the functionals' agreement on their size shows little, and it's their changes between members that test them. The runs have a frozen core, and on our test molecules r²SCAN's 2p shifts of Al, Si, P and S were on average 6 to 7% larger than all-electron PySCF's, by up to 0.6 eV, and some metals' were off by as large a share or more. A small shift whose initial- and final-state parts nearly cancel can be off by a larger one. A member with unlike atoms of an element gives the sort that its note names. Unless the quantity names an element, that atom can be of another element from one member to the next, as the one that binds comes first. Outside metals each face has its own zero, its vacuum level, so a change of binding energy between faces includes that of their potentials, and spectra wouldn't show it as it stands. Members can differ in their site and coverage, and their own records have the known errors."], "members": [{"member": "AlMe2Cl", "note": "2p3/2 of Cl in AlMe2Cl, bonded to Al, and to 2 Mo of the surface; its sort is unchecked against measurements", "r²SCAN": 199.17, "RPBE": 199.19, "PBEsol": 199.2}, {"member": "AlCl3", "note": "2p3/2 of Cl in AlCl3, bonded to Al, and to Mo of the surface; its sort is unchecked against measurements", "r²SCAN": 199.19, "RPBE": 199.2, "PBEsol": 199.18}], "agreement": {"margin": 0.1, "all methods": {"on_each_member's_sign": {"agree": 2, "disagree": 0}, "on_each_pair's_order": {"agree": 0, "disagree": 0, "too_close_to_tell": 1}}, "RPBE against r²SCAN": {"on_each_member's_sign": {"agree": 2, "disagree": 0}, "on_each_pair's_order": {"agree": 0, "disagree": 0, "too_close_to_tell": 1}, "mean_difference": 0.015, "mean_absolute_difference_as_percent_of_the_mean_size": 0.0, "mean_absolute_difference_in_changes_between_members_as_percent_of_their_mean_size": null}, "PBEsol against r²SCAN": {"on_each_member's_sign": {"agree": 2, "disagree": 0}, "on_each_pair's_order": {"agree": 0, "disagree": 0, "too_close_to_tell": 1}, "mean_difference": 0.01, "mean_absolute_difference_as_percent_of_the_mean_size": 0.0, "mean_absolute_difference_in_changes_between_members_as_percent_of_their_mean_size": null}}}]}